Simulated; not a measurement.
{"material": "In(101) on N-ended TaN(10−12) (tungsten carbide structure)", "family": "metal films on conducting carbides and nitrides", "design": {"metal": "In(101)", "substrate": "theta-TaN(10-12):N"}, "interface": "In(101) on N-ended TaN(10−12) (tungsten carbide structure)", "metal_structure": "body-centred tetragonal", "model": "A clean film on a clean face, at 0 K. It is strained to a common cell with at least six of its atoms to a layer, and never to a smaller one or a multiple of that, even where the two lattices match, so it usually meets the face at many different sites. The work of adhesion is the work to part them, or twice the metal's surface energy if that is less. The contact angle follows from it by the Young–Dupré equation.", "method": "r²SCAN+rVV10 with PAW at 450 eV, in the DFT code. The learned potential PET-MAD searched for the face's reconstruction and the film's placing, and DFT relaxed the lowest that it found, with the ceramic's lower half held and the film's outer layers rigid. There is no dipole correction. Each material's crystal and surface energy, and an insulator's band edges, were calculated once beforehand, and aren't among this design's timed runs.", "check_against_measurements": {"summary": "The work of adhesion was compared with published wetting, mostly read at second hand (Samsonov 1980, Xiao 1996, Nicholas 1998, Frage 2002, and others). Nearly all is of liquid drops, whose works were divided by 0.78, the median ratio of the liquids' measured tensions to the calculated surface energies. Only six pairs on these crystals were scored, too few for a verdict. Changes between Ag, Cu, Co and Ni on TiN were 0.89 J/m² off, against 1.68 for predicting none. The one change of substrate was 2.7 J/m² off, against a single doubtful angle for Co on ZrN, so the least change is supported only for a change of metal. On TiN and TiC, Ag, Cu, Co and Sn came out 0.5 to 1.2 J/m² too high. Pairs that reacted in the laboratory or were disputed were left out, though some are allowed here, such as Co on TiC. The angle was not scored, and the height is unchecked. Those six are all on the rock salt structure. Two that were found later, Cu on Mo₂C and Ag on Ti₂SnC, were missed by 0.1 and 0.2 J/m². The second was calculated to wet fully, so its value is just twice silver's surface energy. The other structures are unchecked, as are films of Sb, Bi and compounds.", "properties": {"work of adhesion": {"bar": "missed, with an error in a change of 1.30 J/m² where at most 0.45 was allowed, on 4 independent changes where 8 were needed", "least_change_taken_as_resolved": "1.5 J/m²"}}}, "warnings": ["This face's ending names its highest atoms, or an ionic crystal's highest cation, which needn't make up its whole outer plane."], "caution": "Some of these results are doubtful; see the notes after them.", "work_of_adhesion_J_per_m2": 1.03, "work_to_part_J_per_m2": 1.24, "work_to_part_before_sides_relax_J_per_m2": 2.03, "work_to_part_by_PET_MAD_J_per_m2": 1.0, "given_back_as_sides_relax_J_per_m2": {"film": 0.21, "ceramic": 0.58}, "contact_angle_degrees": 0, "metal_surface_energy_J_per_m2": 0.52, "ceramic_surface_energy_mean_of_both_faces_J_per_m2": 3.75, "first_layer_above_highest_ceramic_atom_angstrom": 1.72, "first_layer_to_nearest_ceramic_atom": {"In–N": {"least_angstrom": 2.19, "mean_angstrom": 2.49, "film_atoms": 11, "film_atoms_near_the_least": 7, "near_means_within_angstrom": 0.35}, "In–Ta": {"least_angstrom": 2.98, "mean_angstrom": 3.23, "film_atoms": 11, "film_atoms_near_the_least": 8, "near_means_within_angstrom": 0.35}}, "in_the_top_angstrom_of_a_cell_of_the_bare_face": "1 N and 1 Ta", "area_angstrom2": 102.6, "film_principal_strains": [-0.0043, -0.0141], "angle_as_laid_between_film_shortest_in_plane_bond_and_face_shortest_repeat_degrees": 90.0, "k_mesh": [5, 2, 1], "crystals": ["TaN is indexed in P-6m2, with a = 2.930 Å, c = 2.880 Å, as DFT relaxed it. It started from the Crystallography Open Database's entry 1538016, which PET-MAD relaxed first."], "structure_relaxed_by_PET_MAD": {"cell_angstrom": [[-2.629, 5.237, 0.0], [-16.958, -5.237, 0.0], [0.0, 0.0, 29.247]], "elements": ["N", "N", "N", "N", "N", "N", "Ta", "Ta", "Ta", "Ta", "Ta", "Ta", "N", "N", "N", "N", "N", "N", "Ta", "Ta", "Ta", "Ta", "Ta", "Ta", "N", "N", "N", "N", "N", "N", "Ta", "Ta", "Ta", "Ta", "Ta", "Ta", "N", "N", "N", "N", "N", "N", "Ta", "Ta", "Ta", "Ta", "Ta", "Ta", "N", "N", "N", "N", "N", "N", "Ta", "Ta", "Ta", "Ta", "Ta", "Ta", "N", "N", "N", "N", "N", "N", "Ta", "Ta", "Ta", "Ta", "Ta", "Ta", "N", "N", "N", "N", "N", "N", "Ta", "Ta", "Ta", "Ta", "Ta", "Ta", "In", "In", "In", "In", "In", "In", "In", "In", "In", "In", "In", "In", "In", "In", "In", "In", "In", "In", "In", "In", "In", "In", "In", "In", "In", "In", "In", "In", "In", "In", "In", "In", "In", "In", "In", "In", "In", "In", "In", "In", "In", "In", "In", "In"], "positions_angstrom": [[-0.853, 1.207, 13.549], [-12.601, -1.404, 13.562], [-2.122, 3.861, 13.56], [-13.896, 1.229, 13.576], [-6.028, -1.38, 13.58], [-7.357, 1.227, 13.569], [-14.451, -0.695, 12.946], [-9.212, 1.933, 12.945], [-13.14, -3.308, 12.951], [-7.901, -0.682, 12.949], [-2.678, 1.94, 12.932], [-3.991, 4.548, 12.933], [-14.991, -4.257, 12.336], [-9.776, -1.639, 12.349], [-16.312, -1.625, 12.334], [-11.097, 0.996, 12.348], [-5.869, 3.612, 12.338], [-4.551, 0.99, 12.34], [-16.903, -3.568, 11.742], [-11.689, -0.949, 11.757], [-18.228, -0.957, 11.688], [-13.028, 1.657, 11.7], [-5.169, -0.956, 11.709], [-6.464, 1.673, 11.747], [-13.693, -1.958, 11.235], [-8.472, 0.663, 11.239], [-15.012, 0.659, 11.233], [-7.163, -1.958, 11.234], [-1.944, 0.66, 11.222], [-3.258, 3.28, 11.233], [-15.613, -1.281, 10.386], [-10.4, 1.338, 10.393], [-14.297, -3.902, 10.386], [-9.083, -1.285, 10.394], [-3.866, 1.332, 10.387], [-5.184, 3.957, 10.385], [-16.262, -4.881, 9.975], [-11.05, -2.265, 9.981], [-17.572, -2.274, 9.975], [-12.36, 0.346, 9.981], [-7.145, 2.966, 9.978], [-5.832, 0.352, 9.979], [-12.97, -1.595, 9.161], [-7.755, 1.024, 9.161], [-14.284, 1.024, 9.161], [-6.441, -1.595, 9.161], [-1.226, 1.024, 9.161], [-2.541, 3.642, 9.161], [-14.91, -2.569, 8.696], [-9.696, 0.049, 8.696], [-16.225, 0.049, 8.696], [-8.381, -2.569, 8.696], [-3.167, 0.049, 8.696], [-4.482, 2.667, 8.696], [-16.86, -1.909, 7.897], [-11.645, 0.71, 7.897], [-15.545, -4.527, 7.897], [-10.33, -1.909, 7.897], [-5.116, 0.71, 7.897], [-6.431, 3.328, 7.897], [-12.274, -2.886, 7.48], [-7.06, -0.267, 7.48], [-13.589, -0.267, 7.48], [-8.375, 2.351, 7.48], [-3.16, 4.969, 7.48], [-1.846, 2.351, 7.48], [-14.234, -2.23, 6.587], [-9.02, 0.388, 6.587], [-15.549, 0.388, 6.587], [-7.705, -2.23, 6.587], [-2.491, 0.388, 6.587], [-3.806, 3.007, 6.587], [-16.203, -3.218, 6.297], [-10.989, -0.6, 6.297], [-17.518, -0.6, 6.297], [-12.303, 2.019, 6.297], [-4.459, -0.6, 6.297], [-5.774, 2.019, 6.297], [-18.166, -2.566, 5.5], [-12.951, 0.052, 5.5], [-16.851, -5.185, 5.5], [-11.637, -2.566, 5.5], [-6.422, 0.052, 5.5], [-7.737, 2.67, 5.5], [-14.709, 4.014, 15.672], [-11.945, 2.191, 14.518], [-12.116, 5.381, 15.437], [-17.739, 2.628, 15.287], [-14.636, 0.738, 15.778], [-20.416, 1.202, 15.733], [-17.323, -0.438, 14.584], [-23.566, -0.359, 14.564], [-23.32, 2.932, 15.591], [-9.279, 3.453, 15.777], [-26.066, 1.678, 15.515], [-12.625, 3.359, 18.307], [-10.031, 1.498, 18.298], [-9.945, 5.081, 18.252], [-15.567, 2.012, 18.355], [-15.462, 5.306, 18.413], [-18.29, 0.482, 18.2], [-18.304, 3.753, 18.247], [-21.291, -0.75, 18.212], [-21.217, 2.582, 18.322], [-24.143, -2.108, 18.328], [-24.008, 1.107, 18.337], [-13.551, 5.103, 21.048], [-10.814, 3.199, 21.048], [-10.707, 6.531, 21.048], [-16.396, 3.675, 21.048], [-13.659, 1.771, 21.048], [-19.24, 2.247, 21.048], [-16.503, 0.343, 21.048], [-22.084, 0.819, 21.048], [-19.347, -1.085, 21.048], [-24.928, -0.609, 21.048], [-24.821, 2.723, 21.048], [-14.45, 3.347, 23.747], [-11.713, 1.443, 23.747], [-11.606, 4.775, 23.747], [-17.294, 1.919, 23.747], [-14.558, 0.014, 23.747], [-20.139, 0.49, 23.747], [-20.031, 3.823, 23.747], [-22.983, -0.938, 23.747], [-22.875, 2.395, 23.747], [-8.869, 2.871, 23.747], [-25.72, 0.967, 23.747]]}, "structure_relaxed_by_DFT": {"cell_angstrom": [[-2.629, 5.237, 0.0], [-16.958, -5.237, 0.0], [0.0, 0.0, 29.247]], "elements": ["N", "N", "N", "N", "N", "N", "Ta", "Ta", "Ta", "Ta", "Ta", "Ta", "N", "N", "N", "N", "N", "N", "Ta", "Ta", "Ta", "Ta", "Ta", "Ta", "N", "N", "N", "N", "N", "N", "Ta", "Ta", "Ta", "Ta", "Ta", "Ta", "N", "N", "N", "N", "N", "N", "Ta", "Ta", "Ta", "Ta", "Ta", "Ta", "N", "N", "N", "N", "N", "N", "Ta", "Ta", "Ta", "Ta", "Ta", "Ta", "N", "N", "N", "N", "N", "N", "Ta", "Ta", "Ta", "Ta", "Ta", "Ta", "N", "N", "N", "N", "N", "N", "Ta", "Ta", "Ta", "Ta", "Ta", "Ta", "In", "In", "In", "In", "In", "In", "In", "In", "In", "In", "In", "In", "In", "In", "In", "In", "In", "In", "In", "In", "In", "In", "In", "In", "In", "In", "In", "In", "In", "In", "In", "In", "In", "In", "In", "In", "In", "In", "In", "In", "In", "In", "In", "In"], "positions_angstrom": [[-0.852, 1.195, 13.552], [-12.586, -1.411, 13.55], [-2.13, 3.852, 13.564], [-13.918, 1.212, 13.574], [-6.048, -1.396, 13.563], [-7.355, 1.214, 13.552], [-14.405, -0.68, 12.936], [-9.175, 1.946, 12.932], [-13.092, -3.293, 12.93], [-7.855, -0.673, 12.93], [-2.636, 1.949, 12.933], [-3.945, 4.568, 12.924], [-14.978, -4.26, 12.336], [-9.758, -1.64, 12.347], [-16.302, -1.612, 12.34], [-11.086, 1.004, 12.347], [-5.857, 3.62, 12.34], [-4.533, 0.989, 12.344], [-16.886, -3.562, 11.723], [-11.673, -0.945, 11.734], [-18.227, -0.96, 11.651], [-13.018, 1.657, 11.671], [-5.159, -0.955, 11.681], [-6.445, 1.678, 11.723], [-13.673, -1.951, 11.223], [-8.456, 0.668, 11.224], [-14.994, 0.667, 11.211], [-7.145, -1.952, 11.213], [-1.922, 0.668, 11.214], [-3.246, 3.285, 11.214], [-15.604, -1.277, 10.386], [-10.391, 1.342, 10.39], [-14.288, -3.901, 10.384], [-9.073, -1.283, 10.39], [-3.855, 1.337, 10.386], [-5.173, 3.962, 10.384], [-16.247, -4.874, 9.98], [-11.032, -2.259, 9.988], [-17.556, -2.266, 9.981], [-12.344, 0.354, 9.988], [-7.127, 2.974, 9.987], [-5.815, 0.361, 9.988], [-12.97, -1.595, 9.161], [-7.755, 1.024, 9.161], [-14.284, 1.024, 9.161], [-6.441, -1.595, 9.161], [-1.226, 1.024, 9.161], [-2.541, 3.642, 9.161], [-14.91, -2.569, 8.696], [-9.696, 0.049, 8.696], [-16.225, 0.049, 8.696], [-8.381, -2.569, 8.696], [-3.167, 0.049, 8.696], [-4.482, 2.667, 8.696], [-16.86, -1.909, 7.897], [-11.645, 0.71, 7.897], [-15.545, -4.527, 7.897], [-10.33, -1.909, 7.897], [-5.116, 0.71, 7.897], [-6.431, 3.328, 7.897], [-12.274, -2.886, 7.48], [-7.06, -0.267, 7.48], [-13.589, -0.267, 7.48], [-8.375, 2.351, 7.48], [-3.16, 4.969, 7.48], [-1.846, 2.351, 7.48], [-14.234, -2.23, 6.587], [-9.02, 0.388, 6.587], [-15.549, 0.388, 6.587], [-7.705, -2.23, 6.587], [-2.491, 0.388, 6.587], [-3.806, 3.007, 6.587], [-16.203, -3.218, 6.297], [-10.989, -0.6, 6.297], [-17.518, -0.6, 6.297], [-12.303, 2.019, 6.297], [-4.459, -0.6, 6.297], [-5.774, 2.019, 6.297], [-18.166, -2.566, 5.5], [-12.951, 0.052, 5.5], [-16.851, -5.185, 5.5], [-11.637, -2.566, 5.5], [-6.422, 0.052, 5.5], [-7.737, 2.67, 5.5], [-14.545, 4.013, 15.629], [-11.864, 2.254, 14.407], [-11.96, 5.448, 15.533], [-17.622, 2.669, 15.343], [-14.431, 0.721, 15.81], [-20.319, 1.441, 15.729], [-17.201, -0.38, 14.39], [-23.491, -0.36, 14.47], [-23.163, 2.996, 15.662], [-9.034, 3.437, 15.803], [-25.894, 1.655, 15.444], [-12.676, 3.33, 18.389], [-10.021, 1.542, 18.352], [-10.001, 5.026, 18.227], [-15.605, 2.08, 18.287], [-15.438, 5.301, 18.474], [-18.31, 0.509, 18.301], [-18.368, 3.804, 18.287], [-21.263, -0.663, 18.16], [-21.291, 2.582, 18.395], [-24.041, -2.177, 18.434], [-24.072, 1.054, 18.391], [-13.58, 5.143, 21.114], [-10.843, 3.238, 21.114], [-10.736, 6.571, 21.114], [-16.424, 3.714, 21.114], [-13.687, 1.81, 21.114], [-19.268, 2.286, 21.114], [-16.532, 0.382, 21.114], [-22.112, 0.858, 21.114], [-19.376, -1.046, 21.114], [-24.957, -0.57, 21.114], [-24.849, 2.762, 21.114], [-14.478, 3.386, 23.813], [-11.742, 1.482, 23.813], [-11.634, 4.814, 23.813], [-17.323, 1.958, 23.813], [-14.586, 0.054, 23.813], [-20.167, 0.53, 23.813], [-20.06, 3.862, 23.813], [-23.011, -0.898, 23.813], [-22.904, 2.434, 23.813], [-8.897, 2.91, 23.813], [-25.748, 1.006, 23.813]]}, "work_of_adhesion_is_capped": "The calculated work to part is larger than the metal's own work of cohesion, so the work of adhesion is the latter. The work to part is the interface's, and a margin of under about 0.1 J/m² doesn't settle which would break first.", "notes_on_the_results": {"warnings": ["The first layer has been pulled out of shape. For 2 of its 11 In, the nearest atom of the film's other layers is 4.20 to 4.21 Å away, against 3.22 Å as it was laid. Parting the film just behind that layer wasn't calculated."]}, "run_times": ["search of a film's placings with PET-MAD (128 atoms): 217 s on 16 vCPUs (AMD EPYC).", "r²SCAN+rVV10 relaxation of a slab, 5 runs (44 to 128 atoms): 57 to 854 s each on 16 vCPUs (AMD EPYC, Intel Xeon)."]}